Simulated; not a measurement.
{"formula": "Sr2RhO4", "space_group": "I4_1/acd", "property": "orbital make-up of the electronic states", "method": {"name": "r²SCAN, with Löwdin's projections of the states", "program": "our DFT code", "known_error": "In our tests on 61 crystals, our DFT code and VASP agreed within 0.05 eV on a centre and 1 point on a share nine times in ten, but another choice of orbitals often changes a share by 10 to 60% of itself, and typically moves a centre by 0.1 eV, or by 0.3 for an early metal's d and 0.7 for a metal's p."}, "notes": ["Our DFT code projects the states on free atoms' orbitals, made orthogonal by Löwdin's method, and our own script averages over energy, so counts and shares are approximate.", "A shell's centre is the mean energy of the middle 80% of its filled states, over all its element's atoms, and its marks are the means around their 10% and 90% points. Its count includes its share of the bonds, so a formally empty shell has one too.", "What a shell has below the lowest energy that is counted, as in the 2s bands of N, O and F, is left out, so its count can be short.", "Energies are from the Fermi level, and states are counted down to −12 eV. A shell may have gaps between its marks, so its centre is a mean and needn't be a level. Weight in a distant band can pull a mark far out, and the centre too.", "Densities of states are of both spins, and are converged to about 5%, except beside narrow peaks and in dips. Those at the Fermi level are averaged over about 0.1 eV, so beside a steep edge they take in its tail.", "The rest of the states lies in shells that aren't named, such as most elements' outer s, or in no orbital, as between the atoms. Most metals' empty p shells aren't projected on, so their neighbours' counts and shares take in part of that weight.", "The empty d shell of Sr is projected on for the shares, and not for the counts.", "The d shell of Sr is wide enough to take in part of the neighbours' states, so its weight at the Fermi level can be too high.", "The remaining notes are on the crystal's structure and ground state.", "Without a U, r²SCAN can turn an insulating oxide or halide with moments into a metal.", "r²SCAN can give a metal moments that are too large, or that the real one lacks, and can choose the wrong order."], "caution": "The crystal's structure or ground state is in some doubt; see the notes after the results.", "values": {"filled_shells": {"Rh 4d": {"electrons_per_atom": 7.0, "centre_eV": -3.51, "lower_mark_eV": -6.4, "upper_mark_eV": -0.4}, "O 2p": {"electrons_per_atom": 5.1, "centre_eV": -3.01, "lower_mark_eV": -5.7, "upper_mark_eV": -1.0}}, "states_at_the_fermi_level_per_eV_per_atom": 0.37, "mean_states_per_eV_per_atom_in_ranges_from_the_fermi_level": {"−1.5 to 0 eV": 0.5, "−0.3 to 0 eV": 0.45, "0 to 0.3 eV": 0.22, "0 to 1.5 eV": 0.13}, "shares_at_the_fermi_level_percent": {"Rh 4d": 57, "O 2p": 37, "Sr 4d": 3, "the rest": 3}, "states_at_the_fermi_level_per_eV_per_atom_of_its_element": {"Sr 4d": 0.041, "Rh 4d": 1.48, "O 2p": 0.24}}, "structure": {"origin_choice": 2, "cell": {"a": 5.448, "c": 25.834}, "sites": [["Sr", "16d", 0, 0.25, 0.0508], ["Rh", "8a", 0, 0.25, 0.375], ["O", "16d", 0, 0.25, 0.2953], ["O", "16f", 0.2004, 0.4504, 0.125]], "relaxed_in": "r²SCAN", "starting_structure": "a calculated one from the Materials Project"}, "ground_state": {"method": "r²SCAN", "program": "our DFT code", "energy_above_hull_meV_per_atom": 0, "magnetic_order": "ferromagnetic", "kind_of_order_is_decided_in_this_method": false}, "notes_on_the_results": {"notes": ["Within 1.5 eV of the Fermi level the density of states, per eV and atom and averaged over about 0.1 eV, is highest (1.03) at −0.50 eV. It stays above half of that from −0.68 to −0.28 eV. Within 1.5 eV of the Fermi level it is lowest (0.007) at +0.80 eV.", "The remaining notes are on the crystal's structure and ground state.", "The magnetic order is undecided, since the lowest states are too close to rank with confidence.", "The Rh ions lie on a symmetry axis and, by a rough count from the net moment, may have their d level partly filled. Uniform strains that split it led to no clearly lower state, but no run started from a Jahn–Teller distortion that alternates from ion to ion. So r²SCAN could have missed a gap that needs such a distortion, or an order of the orbitals or charges.", "The ground state leaves out spin–orbit coupling, which is strong on Rh, and can change or remove the moments, and with them the order and any gap."]}, "run_times": {"this_property": ["Our DFT code, r²SCAN single point with density of states, 2 runs (28 atoms, 7×7×7 k-mesh, 13×13×13 k-mesh for the density of states, spin-polarised): 2.7 to 2.9 min each on 16 vCPUs (AMD EPYC).", "Of these, the runs added for the analysis of the shells (methods run: r²SCAN) used 47 vCPU-minutes.", "Of these, the runs added for the analysis of the Fermi level (methods run: r²SCAN) used 43 vCPU-minutes.", "A calculation may also rest on runs that weren't added for it."]}}